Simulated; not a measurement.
{"property": "binding of a point defect to a dislocation", "host": "SiC", "host_structure": "zinc-blende", "dislocation": "30° Shockley partial", "burgers_vector": "1/6⟨112⟩, 1.78 Å long", "line": "⟨110⟩", "glide_plane": "{111}", "core": "C core", "form": "glide set, with its core atoms paired along the line", "defect": "Mg in place of Si", "series": ["Substitutes for Si, and its vacancy, at the 30° Shockley partial (C core) in 3C-SiC, by defect", "Mg in place of Si at the dislocations of 3C-SiC, by dislocation"], "definition": "The defect's energy in the perfect crystal less that at its best place found at the core, each over the same cell without it, so that a positive value means attraction. The defect is defined by the atoms added and removed, and may take any shape. The main value has the Fermi level at the middle of each method's own gap, and on each side the charge that HSE06 makes stable there, among those found. The cores' own bands keep their filling.", "cell": "A periodic cell of 576 atoms, 12.3 Å long along the line, has two straight dislocations of opposite sign, joined by a ribbon of intrinsic stacking fault. Each lies 15 Å from the nearest other, and the cell was strained to cancel its mean stress, except along the line. The two cores are chemically unlike. One dislocation takes the defect.", "method": "Plane-wave PAW DFT in our DFT code, at 0 K, with no vibrations or spin–orbit coupling. Every run has a cutoff of 330 eV (the middle of its fade, and below the program's default for many elements) and Gaussian smearing of 0.01 eV. r²SCAN relaxed the structures, at its own lattice. The values in HSE06 and a dielectric-dependent r²SCAN hybrid (15.3% exact exchange, which is 1/ε∞ in r²SCAN) are single points on those. Each supercell's energy follows our DFT code's search for lower electronic states, magnetic ones included. The reference is a perfect supercell of 576 atoms with the same length along the line. Forces are under 0.02 eV/Å, at the k-point (¼, ¼, ¼). Charged cells have Kumagai and Oba's correction, with r²SCAN's static permittivity (a mean of 9.8), and the two cells are aligned by the potential at the atoms farthest from the cores. A charge counts only where our own test finds its carriers bound to the defect, and not spread through the cell or along a core. A carrier that only a hybrid's own relaxation would trap is missed.", "search": "At the core the learned potential PET-MAD made 67 relaxations, from unlike sites and from random leaps. At each charge of the main search another learned potential relaxed 47 starts. DFT relaxed 22 structures: the lowest of those and some sites picked for their strain or bonding, and at other charges its own lowest and some with a bond opened. The perfect crystal was searched likewise, with 7 in DFT.", "known_errors": "This kind of calculation missed its small check against measurements. In Si, r²SCAN binds neutral O 44% and neutral B 90% more strongly than measured, and neutral Au 53% more weakly, though measurements average over sites. A weaker check of sites, mostly against images of nitride alloys, passed with 9 of 10: in eight cases in GaN, AlN and diamond (four from one experiment) r²SCAN puts the solute on the observed side of the core, as its size alone would, and in GaN it picks the dislocation that gathers more Al, but not the one that gathers more Mg. Binding energies in other hosts, and the charge levels, are unchecked. In 15 repeats, a cell with 1.8 times the atoms changed r²SCAN's binding by 0.025 eV (3%) on average, and by up to 0.08 eV (20%) for a charged dopant in GaAs. In 5, a longer line changed it by 0.016 eV (1%) on average. In 29 random cases, two searches from different seeds, one twice as wide and neither with exchanges of atoms, gave main values within 0.05 eV in 25. For a vacancy and an interstitial in SiC they differed by 0.6 and 0.7 eV (19 and 66%). In 6 cases the energy at some charge differed by over 0.1 eV, so the other charges and the levels are less sure. On 67 bindings in 14 semiconductors, r²SCAN in VASP differed by 0.024 eV (2%) on average, and at most by 0.18 eV (43%), for Cu in InP. That leaves out five in which VASP ended in another spin state, and those in which it gave no value. In 58 tests of r²SCAN, PBEsol and RPBE on small cells, these settings gave forces within 0.5% of those at 600 eV with the default cores.", "charge": {"at_the_core": -1, "in_the_perfect_crystal": -1}, "binding_energy_eV": {"r²SCAN": 1.4, "HSE06": 1.47, "dielectric-dependent r²SCAN hybrid": 1.48}, "agreement": "All find attraction. They span 0.08 eV, or 6% of their mean size.", "by_charge": {"+2": {"r²SCAN at the core": "changes the other dislocation's bonds, probably by passing carriers to it", "r²SCAN in the perfect crystal": "leaves holes in a band"}, "+1": {"r²SCAN at the core": "changes the other dislocation's bonds, probably by passing carriers to it", "r²SCAN in the perfect crystal": "4 C at 2.12 Å, 3.0 μB"}, "0": {"r²SCAN at the core": "4 C at 2.11–2.25 Å, 0.0 μB", "r²SCAN in the perfect crystal": "4 C at 2.06–2.15 Å, 2.0 μB", "binding_eV": {"r²SCAN": 1.55, "HSE06": 1.63}}, "−1": {"r²SCAN at the core": "4 C at 2.08–2.24 Å, 1.0 μB", "r²SCAN in the perfect crystal": "4 C at 2.06–2.17 Å, 1.0 μB", "binding_eV": {"r²SCAN": 1.4, "HSE06": 1.47}}, "−2": {"r²SCAN at the core": "4 C at 2.11–2.14 Å, 0.0 μB", "r²SCAN in the perfect crystal": "4 C at 2.08 Å, 0.0 μB", "binding_eV": {"r²SCAN": 0.91, "HSE06": 0.92}}}, "charge_levels": {"about": "Transitions between the charges that count, in eV above the perfect crystal's valence edge, so with no shallow, hydrogen-like ones. HSE06 has only the charges that r²SCAN makes stable, or nearly so, in or near its gap, at the core or in the crystal. The core's are given only within the window in which the clean core stays neutral, as judged by the clean array's bands and by opening a bond to trap two carriers.", "r²SCAN": {"crystal's_gap": 1.72, "in_the_perfect_crystal": {"+1/0": 0.21, "0/−1": 0.53, "−1/−2": 1.0}, "window": [0.49, 1.72], "at_the_core": {"0/−1": 0.68, "−1/−2": 1.49}, "binding_eV_with_the_Fermi_level_at_the_window's_ends": [1.55, 0.91]}, "HSE06": {"crystal's_gap": 2.23, "in_the_perfect_crystal": {"+1/0": 0.48, "0/−1": 0.8, "−1/−2": 1.29}, "window": [0.53, 2.23], "at_the_core": {"0/−1": 0.96, "−1/−2": 1.84}, "binding_eV_with_the_Fermi_level_at_the_window's_ends": [1.63, 0.92]}}, "by_place": {"about": "r²SCAN's binding at each unlike place that it relaxed, with the charge 0 there and in the perfect crystal. It leaves out 2 where the defect didn't hold that charge or the other dislocation changed, which may be lower.", "columns": ["x from the core's middle (Å)", "y", "the clean site's volume (% over the crystal's)", "nearest atoms", "binding (eV)"], "rows": [[1.3, 0.2, 10.7, "4 C at 2.11–2.25 Å, with 0 μB, for 2 in the crystal", 1.55], [-1.7, 0.3, 10.6, "4 C at 2.08–2.25 Å, with 0 μB, for 2 in the crystal", 1.48], [1.5, 0.3, -0.3, "4 C at 2.08–2.14 Å, with 0 μB, for 2 in the crystal", 0.32], [0.7, -4.9, -3.4, "4 C at 2.05–2.10 Å", -0.23]]}, "structures_in_r²SCAN": {"about": "Of the main states. Atoms are given in Å from the guest, with z along the line, and at the core y normal to {111}. The crystal's nearest neighbours are 1.89 Å apart. A Löwdin charge depends on its basis, and suits only a comparison of the two places.", "clean_core": {"period_ang": 6.16, "in_6.16_ang_of_line": {"rings_of_3_4_5_or_7_atoms": {"5": 3}, "atoms_without_their_four_usual_neighbours": {"C bonded to 1 C and 3 Si": 2}}, "shortest_and_longest_bonds_ang": {"Si–C": [1.81, 1.98], "C–C": [1.74, 1.74]}, "least_and_greatest_bond_angle_deg": [89, 128]}, "at_the_core": {"ang_from_the_core's_middle": 1.7, "side": "level with its middle", "clean_site's_Voronoi_volume_percent_over_the_crystal's": 10.6, "clean_site's_neighbours": {"C": 4}, "electron's_potential_energy_at_the_clean_site_over_the_far_atoms'_eV": -0.27, "nearest_atoms": "4 C at 2.08–2.24 Å", "ang_off_its_site": 0.11, "host_atoms_that_moved_over_0.3_bonds": 0, "Lowdin_charge_e": 1.55, "moment_added_to_the_cell_muB": 1.0, "guest's_Hirshfeld_moment_muB": 0.05, "charge_correction_eV": 0.09, "atoms": ["Mg 0.00 0.00 0.00", "C -1.01 -0.67 1.68", "C 0.21 2.06 0.35", "C -1.10 -0.72 -1.70", "C 1.66 -0.87 -1.22", "Si -0.72 2.54 -1.19", "Si -0.08 -0.02 -3.03", "Si 1.51 -2.60 -0.44", "Si -1.08 -2.49 1.43", "Si -2.73 0.02 -1.46", "Si -2.69 0.02 1.63", "Si -0.15 0.00 3.17", "C -0.25 -3.17 -0.19", "Si -0.73 2.57 1.85", "Si 3.17 0.02 -0.70", "Si 1.98 2.52 0.57", "Si -1.12 -2.54 -1.71", "C 1.57 -0.81 -2.81", "C 0.15 1.88 -2.76"]}, "in_the_perfect_crystal": {"nearest_atoms": "4 C at 2.06–2.17 Å", "ang_off_its_site": 0.03, "host_atoms_that_moved_over_0.3_bonds": 0, "Lowdin_charge_e": 1.55, "moment_added_to_the_cell_muB": 1.0, "guest's_Hirshfeld_moment_muB": 0.06, "charge_correction_eV": 0.09, "atoms": ["Mg 0.00 0.00 0.00", "C -1.94 -0.71 -0.04", "C 0.03 2.06 -0.04", "C 1.01 -0.71 1.66", "C 1.03 -0.73 -1.77", "Si 0.04 -0.02 3.05", "Si -2.66 -0.03 1.49", "Si -0.86 2.52 1.49", "Si -2.67 -0.02 -1.55", "Si -0.87 2.53 -1.55", "Si -1.79 -2.52 -0.02", "Si 1.78 2.53 -0.02", "Si 2.69 -0.02 1.54", "Si 0.92 -2.53 1.54", "Si 0.00 0.00 -3.12", "Si 2.72 0.00 -1.56", "Si 0.91 -2.56 -1.56"]}}, "run_times": ["r²SCAN relaxation of the host alone in the dipole's cell, with a search for lower electronic states, in our DFT code (576 atoms): 290 s on 16 vCPUs (AMD EPYC).", "a search of a defect's sites and shapes, with the learned potential PET-MAD, 2 runs (576 atoms): 223 to 322 s each on 16 vCPUs (AMD EPYC).", "r²SCAN relaxation of the defect in the dipole's cell, with a search for lower electronic states, in our DFT code, 22 runs (576 atoms): 19 to 126 s each on one H100.", "relaxations with a learned potential, and not DFT, 10 runs (576 atoms): 4 to 10 s each on one shared H100.", "HSE06 single point of the defect in the dipole's cell, with a search for lower electronic states, in our DFT code, 3 runs (576 atoms): 33 to 36 s each on one H100.", "HSE06 single point of the host alone in the dipole's cell, with a search for lower electronic states, in our DFT code (576 atoms): 27 s on one H200.", "r²SCAN relaxation of carriers that the clean core traps, in the dipole's cell, with a search for lower electronic states, in our DFT code, 2 runs (576 atoms): 24 to 25 s each on one H100.", "HSE06 single point of carriers that the clean core traps, in the dipole's cell, with a search for lower electronic states, in our DFT code (576 atoms): 36 s on one H100.", "dielectric-dependent r²SCAN hybrid single point of the defect in the dipole's cell, with a search for lower electronic states, in our DFT code (576 atoms): 61 s on one H100.", "dielectric-dependent r²SCAN hybrid single point of the host alone in the dipole's cell, with a search for lower electronic states, in our DFT code (576 atoms): 38 s on one H200.", "r²SCAN relaxation of the host alone in the perfect supercell, with a search for lower electronic states, in our DFT code (576 atoms): 245 s on 16 vCPUs (AMD EPYC).", "r²SCAN relaxation of the defect in the perfect supercell, with a search for lower electronic states, in our DFT code, 7 runs (576 atoms): 25 to 104 s each on one H100.", "HSE06 single point of the defect in the perfect supercell, with a search for lower electronic states, in our DFT code, 4 runs (576 atoms): 34 to 61 s each on one H100.", "HSE06 single point of the host alone in the perfect supercell, with a search for lower electronic states, in our DFT code (576 atoms): 29 s on one H200.", "dielectric-dependent r²SCAN hybrid single point of the defect in the perfect supercell, with a search for lower electronic states, in our DFT code (576 atoms): 47 s on one H100.", "dielectric-dependent r²SCAN hybrid single point of the host alone in the perfect supercell, with a search for lower electronic states, in our DFT code (576 atoms): 36 s on one H200."]}